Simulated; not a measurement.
{"formula": "Cs2HgCl4", "space_group": "Pnma", "property": "relaxed structure and ground state", "method": {"name": "revPBE", "program": "dft", "in_general": "The crystal is relaxed with density functional theory in a plane-wave PAW code, using revPBE, a GGA functional, with spin. DFT starts from a learned potential's guess (PET-MAD or PET-OMat) where that lies near the starting structure, and from the starting structure too where the guess goes far. A few collinear magnetic orders are tried wherever a moment survives, and the relaxation keeps the starting symmetry unless such an order lowers it. All this is at 0 K, for perfectly ordered crystals, without zero-point energy, spin–orbit coupling, a Hubbard U or long-range dispersion forces."}, "values": {"volume_Å3_per_atom": 44.36, "density_g_per_cm3": 3.25, "formation_energy_eV_per_atom": -1.403, "band_gap_eV": 3.14, "least_direct_gap_eV": 3.14, "magnetic_order": "none"}, "structure": {"cell": {"a": 10.289, "b": 8.2, "c": 14.722}, "sites": [["Cs", "4c", 0.0146, 0.25, 0.1842], ["Cs", "4c", 0.379, 0.25, 0.9385], ["Hg", "4c", 0.286, 0.25, 0.5743], ["Cl", "4c", 0.0287, 0.25, 0.9255], ["Cl", "4c", 0.1871, 0.25, 0.4112], ["Cl", "8d", 0.1789, 0.502, 0.6452]], "relaxed_in": "revPBE", "starting_structure": "a calculated one from the Materials Project", "before_relaxation": {"space_group": "Pnma", "cell": {"a": 9.948, "b": 7.573, "c": 13.672}, "sites": [["Cs", "4c", 0.0157, 0.25, 0.1773], ["Cs", "4c", 0.3851, 0.25, 0.9252], ["Hg", "4c", 0.2881, 0.25, 0.5756], ["Cl", "4c", 0.0354, 0.25, 0.9144], ["Cl", "4c", 0.1788, 0.25, 0.4069], ["Cl", "8d", 0.1754, 0.5139, 0.6519]]}}, "notes_on_the_results": {"notes": ["Relaxed Cs₂HgCl₄: space group Pnma, 28 atoms in the primitive cell, 44.36 Å³ per atom, 3.25 g/cm³", "Neighbours: Cs1 has 7 Cl at 3.65 to 3.81 Å [2 more Cl at 4.43 Å]. Cs2 has 8 Cl at 3.61 to 4.18 Å and 1 Hg at 4.19 Å. Hg has 4 Cl (1 at 2.50, 2 at 2.56 and 1 at 2.61 Å) [HgCl₄ tetrahedron, angles 102 to 115°]. Cl1 has 1 Hg at 2.50 Å and 2 Cs at 3.61 and 3.81 Å. Cl2 has 1 Hg at 2.61 Å and 5 Cs at 3.65 to 4.18 Å. Cl3 has 1 Hg at 2.56 Å and 4 Cs (1 at 3.71, 2 at 3.80 and 1 at 3.91 Å).", "Formation energy: −1.403 eV per atom, from bcc Cs (space group Im-3m), fcc Hg (space group Fm-3m; revPBE puts this form 1 meV per atom lower than α-Hg) and Cl₂ molecules.", "Magnetism: no moments survive from a start with parallel spins.", "Band gap (revPBE): 3.14 eV, direct, at Γ."]}, "run_times": {"this_calculation": ["The learned potential PET-MAD, first guess at the structure, which DFT may not use (28 atoms): 12 s on 4 vCPUs (AMD EPYC).", "revPBE single point (28 atoms, 12 k-points, spin-polarised): 82 s on 4 vCPUs (Intel Xeon).", "revPBE relaxation, 3 runs (28 atoms): from 6 s (8 k-points, 2 steps) to 37 s (36 k-points, 2 steps) on 16 vCPUs, summing to 59 s.", "revPBE single point with band energies (28 atoms, 8 k-points, bands at 28 k-points): 14 s on 16 vCPUs (AMD EPYC).", "revPBE single point with band energies (28 atoms, 8 k-points, bands at 4 k-points): 44 s on 4 vCPUs (Intel Xeon).", "Together these used 29 vCPU-minutes."]}}